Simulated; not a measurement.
{"formula": "Mg12Ag6Al", "space_group": "R-3", "property": "relaxed structure and formation energy", "method": {"name": "r²SCAN", "program": "dft", "known_error": "On alloys and other crystals with few anions or none in our tests, it missed measured formation enthalpies by 0.05 eV per atom and volumes by 1.5% on average. Its competing phases and elements may have used any of our builds. Put on one zero, their energies agreed within 0.13 meV per atom in nine of ten, but about one magnetic run in fifty ended in another state."}, "notes": ["A learned potential took the relaxation's first steps, and DFT finished it. No distortion of lower symmetry was looked for, except any that an order of spins or orbitals brings, so the crystal may be unstable against one.", "The hull is built from a list of measured and predicted phases of these elements, in the same method. Most of those were relaxed by a learned potential and then loosely by DFT, which in a few left the potential's cell as it was.", "In our tests the cohesive energies of 22 transition metals missed by 0.4 eV per atom on average, and a compound carries its elements' errors in proportion.", "The states at the Fermi level are averaged over about 0.1 eV.", "A label such as Mg1 counts that element's sites, in the structure's order.", "The formation energy is relative to hcp Mg, fcc Ag and fcc Al.", "Our list of phases has no other structure of this formula, so none was compared."], "structure": {"cell": {"a": 13.034, "c": 7.424}, "sites": [["Mg", "18f", 0.008, 0.1395, 0.663], ["Mg", "18f", 0.0655, 0.5602, 0.6736], ["Ag", "18f", 0.0303, 0.2784, 0.3296], ["Al", "3a", 0, 0, 0]], "relaxed_in": "r²SCAN", "before_relaxation": {"source": "a calculated one from the Alexandria database", "space_group": "R-3", "cell": {"a": 13.12, "c": 7.5}, "sites": [["Mg", "18f", 0.0086, 0.1393, 0.6627], ["Mg", "18f", 0.0657, 0.5604, 0.674], ["Ag", "18f", 0.0302, 0.278, 0.3299], ["Al", "3a", 0, 0, 0]]}}, "values": {"formation_energy_eV_per_atom": -0.084, "energy_above_hull_meV_per_atom": 74, "cohesive_energy_eV_per_atom": 2.26, "band_gap_eV": 0.0, "states_at_fermi_level_per_eV_per_atom": 0.31, "unenhanced_sommerfeld_coefficient_mJ_per_K2_per_mol_of_atoms": 0.72, "density_g_per_cm3": 4.4, "volume_Å3_per_atom": 19.16, "magnetic_order": "none", "dimensions_of_bonding": 3, "is_polar": false, "nearest_neighbours_Å": {"Mg–Ag": 2.9, "Mg–Al": 3.05}, "neighbours": {"Mg1": "4 Ag at 2.90 to 3.07 Å, 7 Mg at 2.96 to 3.16 Å and 1 Al at 3.06 Å [cuboctahedron]", "Mg2": "5 Ag at 2.92 to 3.00 Å, 6 Mg at 2.96 to 3.16 Å and 1 Al at 3.05 Å [cuboctahedron]", "Ag": "9 Mg at 2.90 to 3.07 Å and 3 Ag (2 at 3.00 and 1 at 3.10 Å) [cuboctahedron]", "Al": "12 Mg (6 at 3.05 and 6 at 3.06 Å) [cuboctahedron]"}, "lowest_mixture_of_other_formulas": [{"formula": "Mg2Ag", "space_group": "Fd-3m", "share_of_atoms": 0.539, "formation_energy_eV_per_atom": -0.16, "structure_is_from": "Alexandria"}, {"formula": "Mg3Ag2Al", "space_group": "Fd-3m", "share_of_atoms": 0.316, "formation_energy_eV_per_atom": -0.174, "structure_is_by_analogy": true}, {"formula": "Mg26Ag7", "space_group": "Fm-3", "share_of_atoms": 0.145, "formation_energy_eV_per_atom": -0.117, "structure_is_from": "the Materials Project"}], "energy_above_that_mixture_meV_per_atom": 74}, "notes_on_the_results": {"notes": ["No lower state came from starting with parallel spins."]}, "run_times": {"relaxation_and_ground_state": ["The learned potential PET-MAD, first guess at the structure, which DFT may not use (19 atoms): 24 s on 4 vCPUs (Intel Xeon).", "r²SCAN single point (19 atoms, 3×3×3 k-mesh, spin-polarised): 18 s on 4 vCPUs (Intel Xeon).", "r²SCAN single point, 4 runs (19 atoms): from 4 s (112 k-points, light settings) to 28 s (256 k-points) on 16 vCPUs (Intel Xeon), summing to 68 s.", "r²SCAN relaxation, 2 runs (19 atoms, 4 steps): 5 s (5×5×5 k-mesh) and 9 s (256 k-points) on 16 vCPUs (AMD EPYC).", "r²SCAN single point with band energies (19 atoms, 135 k-points, bands at 112 k-points): 49 s on 16 vCPUs (Intel Xeon).", "Together these used 38 vCPU-minutes."]}}